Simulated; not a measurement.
{"formula": "CsBS3O11", "space_group": "P2_1/c", "property": "spin–orbit splittings at the band edges", "method": {"name": "r²SCAN with spin–orbit coupling", "program": "dft", "known_error": "In our tests on 11 semiconductors with no atom heavier than tellurium, r²SCAN's split-off energies were typically 5% under the measured ones (in Carrier and Wei, arXiv:cond-mat/0403409), while its gaps are usually too narrow, and its spin splittings have had only one test against measurement (Sakano et al., arXiv:1205.3005)."}, "notes": ["The bands, and so the gap, were made self-consistent with spin–orbit coupling, with no atom moved.", "The crystal has an inversion, which with time reversal keeps every level twofold, so no band's spins are split.", "Coordinates of k are in the reciprocal axes of the conventional cell.", "The remaining notes are on the crystal's structure and ground state.", "The gap in r²SCAN is typically 20 to 30% too narrow, by our tests."], "structure": {"cell": {"a": 10.475, "b": 11.622, "c": 8.333, "beta": 103.55}, "sites": [["Cs", "4e", 0.2426, 0.132, 0.0592], ["B", "4e", 0.324, 0.7224, 0.9372], ["S", "4e", 0.0751, 0.6539, 0.8037], ["S", "4e", 0.2415, 0.5228, 0.0572], ["S", "4e", 0.4541, 0.6624, 0.7053], ["O", "4e", 0.0424, 0.2177, 0.7064], ["O", "4e", 0.0791, 0.57, 0.6802], ["O", "4e", 0.1019, 0.5921, 0.9827], ["O", "4e", 0.1915, 0.736, 0.8269], ["O", "4e", 0.2411, 0.08, 0.4644], ["O", "4e", 0.2464, 0.5173, 0.2284], ["O", "4e", 0.3406, 0.608, 0.0183], ["O", "4e", 0.3357, 0.6848, 0.5571], ["O", "4e", 0.424, 0.7387, 0.8447], ["O", "4e", 0.4277, 0.2083, 0.8265], ["O", "4e", 0.4479, 0.5434, 0.7446]], "relaxed_in": "r²SCAN", "starting_structure": "a calculated one from the Materials Project"}, "values": {"r²SCAN_gap_without_the_coupling_eV": 6.7, "r²SCAN_gap_with_the_coupling_eV": 6.7, "valence_top_at": "near k = (0, 0.42, 0)", "conduction_bottom_at": "Γ", "valence_spin_splitting_meV": 0, "valence_spin_splitting_coefficient_α_eV_Å": 0, "conduction_spin_splitting_meV": 0, "conduction_spin_splitting_coefficient_α_eV_Å": 0}, "ground_state": {"method": "r²SCAN", "program": "dft", "energy_above_hull_meV_per_atom": 0, "magnetic_order": "none"}, "notes_on_the_results": {"notes": ["Without the coupling, neither edge is a threefold level that lies clear of the other bands, so no split-off energy is given."]}, "run_times": {"this_property": ["r²SCAN+SOC single point with band energies (64 atoms, 12 k-points, with a search for the band edges over many further k-points): 2.0 min on 16 vCPUs (Intel Xeon)."]}}